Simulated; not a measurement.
{"formula": "Ba2AuTe3", "space_group": "Cmcm", "property": "Mössbauer parameters", "of": {"nucleus": "197Au"}, "method": {"name": "r²SCAN+rVV10", "program": "dft", "known_error": "Those of linear gold(I) were 11 to 38% too small, and those of square-planar gold(III) up to 1.9 mm/s off, most of all where the measured one is near zero."}, "notes": ["Spin–orbit coupling is left out, which can move the gradients at and beside Au and Te. In our tests it moved some heavy elements' by next to nothing, and Bi's in Bi₂Se₃ by over half."], "values": {"sites": {"Au": {"isomer_shift_mm_per_s": null, "quadrupole_splitting_mm_per_s": -0.44, "Vzz_1e21_V_per_m2": -3.87, "asymmetry": 0.72, "Vzz_axis": "along a"}}}, "structure": {"cell": {"a": 4.77, "b": 13.627, "c": 13.342}, "sites": [["Ba", "4a", 0, 0, 0], ["Ba", "4c", 0, 0.252, 0.25], ["Au", "4c", 0, 0.5423, 0.25], ["Te", "4c", 0, 0.944, 0.25], ["Te", "8f", 0, 0.3335, 0.5809]], "relaxed_in": "r²SCAN+rVV10", "starting_structure": "a calculated one from the Alexandria database"}, "ground_state": {"method": "r²SCAN+rVV10", "program": "dft", "energy_above_hull_meV_per_atom": 111, "magnetic_order": "none"}, "notes_on_the_results": {"notes": ["The parameters are for atoms at rest. Velocities are for the γ ray of 77.3 keV. The splitting has the sign of eQVzz, for the ground level's tabulated quadrupole moment Q of +547 mb (Stone, IAEA, INDC(NDS)-0833, 2021).", "At Au the isomer shift comes out as +0.20 mm/s.", "By Löwdin's projections in the DFT code, Au's d orbitals hold 9.70 electrons, and dxy + dx²−y² − (dxz + dyz)/2 − dz² is +0.03, with z along the axis of Vzz. These counts move charge from anions to cations, so they compare only between sites with like neighbours, and to about 0.03 electron. A positive imbalance makes Vzz more positive, but uneven p orbitals, which aren't counted, often outweigh it.", "The isomer shift is against a source in Pt, from the density at the nucleus by a straight line that is fitted to the measured shifts of 12 sites. It misses those by nearly a fifth of their range, so the shift isn't given as a value."]}, "run_times": {"this_property": ["r²SCAN+rVV10 single point with electric field gradients (12 atoms, 450 k-points): 2.6 min on 4 vCPUs (Intel Xeon).", "r²SCAN+rVV10 single point with electric field gradients on a coarser k-mesh as a check (12 atoms, 216 k-points): 91 s on 4 vCPUs (Intel Xeon).", "r²SCAN+rVV10 single point (12 atoms, 216 k-points): 25 s on 16 vCPUs (Intel Xeon).", "Together these used 23 vCPU-minutes."]}}